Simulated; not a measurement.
{"formula": "CuInO2", "space_group": "P6_3/mmc", "property": "band gap", "method": {"name": "HSE06, without phonons or spin–orbit coupling, but for the values that name the coupling", "program": "dft", "known_error": "In our tests on 80 compounds of Cu or Ag, HSE06 missed the measured gap by 0.35 eV on average, and was usually too narrow."}, "notes": ["The remaining notes are on the crystal's structure and ground state.", "r²SCAN binds monovalent Cu in oxides too weakly against divalent Cu and the metal, by about 0.1 eV for each Cu atom in our test against measurement. So it makes Cu₂O unstable against CuO and Cu, though the real one is stable."], "structure": {"cell": {"a": 3.307, "c": 11.545}, "sites": [["Cu", "2c", "1/3", "2/3", 0.25], ["In", "2a", 0, 0, 0], ["O", "4f", "1/3", "2/3", 0.0916]], "relaxed_in": "r²SCAN", "starting_structure": "a calculated one from the Open Quantum Materials Database"}, "values": {"band_gap_eV": 1.68, "gap_type": "indirect", "valence_top_at": "H", "conduction_bottom_at": "Γ", "least_direct_gap_eV": 2.63, "least_direct_gap_at": "Γ", "band_gap_with_spin_orbit_eV": 1.67}, "ground_state": {"method": "r²SCAN", "program": "dft", "energy_above_hull_meV_per_atom": 21, "band_gap_eV": 0.67, "magnetic_order": "none"}, "notes_on_the_results": {"notes": ["The gap with spin–orbit coupling is HSE06's, less the 0.01 eV that the coupling takes from the gap in r²SCAN on this structure."]}, "run_times": {"this_property": ["HSE06 single point with band energies (8 atoms, 192 k-points, bands at 2 k-points): 13 s on 16 vCPUs (AMD EPYC).", "r²SCAN+SOC single point with band energies (8 atoms, 192 k-points, with a search for the band edges over many further k-points): 7 s on 16 vCPUs (AMD EPYC).", "Together these used 5.3 vCPU-minutes.", "Of these, the runs added for a study of the band edges with spin–orbit coupling (methods run: r²SCAN+SOC) used 1.9 vCPU-minutes.", "A calculation may also rest on runs that weren't added for it."]}}